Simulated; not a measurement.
{"formula": "NdWO4Cl", "space_group": "C2/m", "property": "electric field gradients and quadrupole couplings", "method": {"name": "r²SCAN", "program": "our DFT code", "known_error": "In our tests on 74 crystals, 83 quadrupole couplings of various elements lay typically 10% from the measured ones, and within 25% four times in five, though small ones can be far off."}, "notes": ["The gradients are for atoms at rest. Vzz is the tensor's principal value of largest size. A coupling is the size of eQVzz/h, for the isotope's tabulated quadrupole moment Q (Stone, IAEA, INDC(NDS)-0833, 2021). A site's number counts its element's sites in the structure's order.", "Spin–orbit coupling is left out, which can move the gradients at and beside W. In our tests it moved some heavy elements' by next to nothing, and Bi's in Bi₂Se₃ by over half.", "We haven't compared a gradient at W with measurement, so the known error doesn't cover it.", "Any hyperfine field from the 4f moments of Nd is left out.", "The remaining notes are on the crystal's structure and ground state.", "Nd is calculated as trivalent, with its 4f electrons held in the core, so their moment and levels are left out. Its PAW file is pslibrary's, regenerated with an added f projector that was set by agreement with VASP.", "The gap in r²SCAN is usually too narrow, but the 4f levels that are left out, above all Pr's and Tb's, can really lie inside a wide gap, and make the real one narrower still.", "The ground state's values with spin–orbit coupling are our DFT code's without it, plus the changes that VASP finds in r²SCAN, since our DFT code can't add it with our PAW files that hold 4f electrons in the core."], "caution": "Some of these results are doubtful; see the notes after them.", "values": {"sites": {"Nd": {"Vzz_1e21_V_per_m2": null}, "W": {"Vzz_1e21_V_per_m2": 18.5, "asymmetry": 0.2}, "O1": {"Vzz_1e21_V_per_m2": -2.26, "asymmetry": 0.69, "isotope": "17O", "quadrupole_coupling_size_MHz": 1.4, "highest_NQR_line_MHz": 0.391}, "O2": {"Vzz_1e21_V_per_m2": -2.16, "asymmetry": 0.99, "isotope": "17O", "quadrupole_coupling_size_MHz": 1.33, "highest_NQR_line_MHz": 0.354}, "O3": {"Vzz_1e21_V_per_m2": -3.07, "asymmetry": 0.76, "isotope": "17O", "quadrupole_coupling_size_MHz": 1.9, "highest_NQR_line_MHz": 0.522}, "Cl": {"Vzz_1e21_V_per_m2": 3.21, "asymmetry": 0.4, "Vzz_axis": "at 40° to its shortest bond (to Nd)", "isotope": "35Cl", "quadrupole_coupling_size_MHz": 6.34, "highest_NQR_line_MHz": 3.26}}}, "structure": {"cell": {"a": 10.519, "b": 7.494, "c": 7.007, "beta": 106.9}, "sites": [["Nd", "4i", 0.2233, 0, 0.1161], ["W", "4i", 0.3632, 0, 0.7343], ["O", "4i", 0.2957, 0, 0.4735], ["O", "4i", 0.4618, 0, 0.2021], ["O", "8j", 0.1961, 0.3154, 0.1524], ["Cl", "4i", 0.0115, 0, 0.7622]], "relaxed_in": "r²SCAN", "starting_structure": "a calculated one from the Open Quantum Materials Database"}, "ground_state": {"method": "r²SCAN", "program": "our DFT code", "energy_above_hull_meV_per_atom": 0, "magnetic_order_without_4f_moments": "none"}, "notes_on_the_results": {"notes": ["In 10²¹ V/m², Vzz comes out as +4.51 (asymmetry 0.06) at Nd. That isn't given as a value, since the 4f electrons are frozen as a round shell, which leaves out their own gradient.", "By Löwdin's projections, Cl's p orbital along the axis of Vzz holds 1.79 electrons, and the two across it 1.87 each on average. These counts move charge from anions to cations, so they compare only between sites with like neighbours, and to about 0.03 electron. In our tests an imbalance of under 0.2 electron followed the gradient poorly.", "Where the asymmetry is near 1, Vzz's sign and axis say little."]}, "run_times": {"this_property": ["Our DFT code, r²SCAN single point with electric field gradients (14 atoms, 144 k-points): 27 s on 4 vCPUs (Intel Xeon).", "Our DFT code, r²SCAN single point (14 atoms, 144 k-points): 20 s on 4 vCPUs (Intel Xeon).", "Together these used 3.1 vCPU-minutes."]}}